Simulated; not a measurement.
{"formula": "YTiIr2Al", "space_group": "I-4m2", "property": "optical response and colour of a metal", "method": {"name": "r²SCAN", "program": "dft", "known_error": "In our tests on 21 metals, its reflectance near 633 nm missed the measured one by 4 percentage points in the median, but by 19 to 28 in copper, TiN and AuAl₂, and in an earlier test by 38 in VN."}, "notes": ["The spectrum is that of independent particles, without local fields or spin–orbit coupling. The free electrons' damping isn't calculated, but taken as 0.1 eV. The transitions between bands are smeared by 0.1 eV, and their lifetimes, which would smooth peaks and dips, are left out.", "A reflectance is a flat surface's at normal incidence, and the colour is that of its mirror reflection in daylight. They and ε are means over polarisations. The film is free-standing and has that mean ε, and the sunlight is AM1.5G. The sphere is far smaller than the wavelength, and a value for a range is a mean over photon energy. The dip is the lowest clear local minimum from 390 to 750 nm, and its place is only rough.", "The lowest plasmon is taken as the first energy at which ε₁ rises through zero with an ε₂ under 2, or under 5 if that zero is sharp. The strongest peak of energy loss can lie far higher. Over 8 eV ε₁ often grazes zero, so the plasmon can be many eV wide, and another zero could have counted. Its energy hasn't been tested against measurement."], "structure": {"cell": {"a": 4.021, "c": 11.392}, "sites": [["Y", "2a", 0, 0, 0], ["Ti", "2c", 0, 0.5, 0.25], ["Ir", "4e", 0, 0, 0.3852], ["Al", "2d", 0, 0.5, 0.75]], "relaxed_in": "r²SCAN", "starting_structure": "a calculated one from the Alexandria database"}, "values": {"unscreened_plasma_energy_of_free_electrons_eV": 3.69, "least_unscreened_plasma_energy_over_polarisations_eV": 3.31, "polarisation_of_plasmon_and_onset": "across c", "lowest_plasmon_eV": 15.12, "interband_onset_eV": null, "reflectance_percent": {"450 nm": 51, "550 nm": 49, "633 nm": 47, "650 nm": 47}, "permittivity_at_633_nm": {"ε1": 5.9, "ε2": 16}, "dip_in_reflectance": {"wavelength_nm": 390, "reflectance_percent": 47}, "interband_ε2": {"0.5 eV": 38, "0.75 eV": 60, "1 eV": 32, "1.25 eV": 23, "1.5 eV": 18, "2 eV": 16, "3 eV": 15, "5 eV": 9.9}, "colour_CIELAB": {"L*": 75, "a*": -2, "b*": -2, "C*": 3}, "sunlight_absorbed_by_an_opaque_piece_percent": 45, "daylight_through_a_10_nm_film_percent": 24, "width_of_hyperbolic_range_eV": 0.0, "absorption_of_a_small_sphere_in_water_um2_per_um3": {"400 to 700 nm": 13, "700 to 1350 nm": 6.3}, "mean_interband_ε2_from_800_to_2500_nm": 35}, "ground_state": {"method": "r²SCAN", "program": "dft", "energy_above_hull_meV_per_atom": 25, "magnetic_order": "none"}, "notes_on_the_results": {"notes": ["The free electrons' plasma energy is 3.69 eV (3.9 across c and 3.3 along c). The plasmon is given for light polarised across c, where the crystal conducts best. That polarisation's ε₁ first rises through zero at 0.58 eV, but with an ε₂ of 50 that is too damped to count as a plasmon. The lowest zero that is sharp, or has little loss, is the plasmon at 15.12 eV.", "Up to 8 eV, the mean ε₂ of the transitions between bands has local peaks of 61 at 0.7 eV and 23 at 2.5 eV. For light polarised across c, the ε₂ of the transitions between bands is already over 1 at 0.3 eV, the lowest energy that is looked at, so no onset is given. A clear window, in which it stays under 1 just above the plasmon, is looked for only where the plasmon lies under 5 eV.", "At 633 nm, depending on the polarisation, it reflects 48% across c and 45% along c, a contrast of 4 points by the unrounded values.", "The absorption of a small sphere of it in water has no strong, clear peak between 0.5 and 5 eV, but rises to 54 μm² per μm³ by 5 eV. The sphere's plasmon needs ε₁ near −3.5 and a small ε₂.", "From 2.58 eV to 3.63 eV, ε₁ is negative for one polarisation and positive for another, and that is the widest of several such stretches. But to count as hyperbolic it has to be larger in size than ε₂ in both, and no such range is 0.05 eV wide. Within that stretch it comes nearest at 2.76 eV, where ε is 3.8 + 14i across c and −7.3 + 27i along c."]}, "run_times": {"this_property": ["r²SCAN single point with independent-particle optics (5 atoms, 800 k-points, 400-point k-mesh for the optics, 80 bands, k·p interpolation between the k-points): 49 s on 4 vCPUs (AMD EPYC)."]}}